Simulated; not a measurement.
{"material": "amorphous Sc₀.₈Zr₀.₂O₁.₆ on GaN", "family": "amorphous insulators on GaN and silicon carbide", "design": {"channel": "GaN", "host": "Sc", "guest": "Zr", "share": 0.2, "nitrogen": 0}, "what": "one cell of amorphous Sc₀.₈Zr₀.₂O₁.₆", "formula": "Sc32Zr8O64", "method": "Quenched from the melt with the learned potential PET-MAD, which also gave the vibrations, and relaxed with its cell in r²SCAN (our DFT code). The gap with vibrations is from one snapshot, so its difference from the gap at rest is noisy. A gap is at Γ. It passes over one filled level for every 20 anions, and up to as many empty ones that are spread over fewer than ten atoms. Our DFT code is version 0.2.0, and VASP is version 6.6.1, in our patched build r10. PET-MAD gives forces in two ways, as the gradient of its energy and by a quicker direct prediction, which needn't agree with it. This cell was quenched with the gradient, and the glasses in the method's own check against measurements with the direct forces. The optical permittivity is from r²SCAN in VASP.", "check_against_measurements": {"summary": "Barriers for holes were compared with 18 photoemission values from three groups, mostly of simple oxides on GaN. A change of insulator within one group's values was 0.63 eV off, against 1.03 eV for predicting no change, but among the metal oxides alone it was hardly better than predicting no change. Barriers for electrons failed the same check (1.6 eV off, no better than no change), and oxynitrides, the interface's own dipole and the other properties are unchecked.", "properties": {"barrier for holes": {"bar": "missed, with an error in a change of 0.63 eV, where 0.5 was allowed and predicting no change gives 1.03", "least_change_taken_as_resolved": "0.65 eV"}}, "failed": {"barrier for electrons": "an error in a change of 1.63 eV, against a bar of 0.50 and 1.60 for predicting no change"}}, "known_limit": "Against 12 measured cases on GaN and SiC, ten of this method's conduction edges were within about 0.8 eV, as often high as low. MgO's was about 3 eV too low, and that of an oxide of Al and Ti 1.5 eV too high. So a change in the barrier for electrons between insulators was no better than predicting none.", "caveats": ["By our own rule, a cell is partly crystallised if its cations' strongest Bragg peak is over half a perfect crystal's. Glassy ones have 0.15 to 0.4 of it, and some lie between.", "The hybrid's gaps of these glasses can miss those of real films by about 2 eV either way. Silica's is 9.9 eV against a measured 8.9 (Afanas'ev and Stesmans, 2000), and MgO's barriers on GaN are 2.3 eV for holes and 0.1 for electrons, against a measured 1.2 and 2.8 (Supardan and colleagues, 2019)."], "quench_ps": 14.4, "partly_crystallised": false, "density_g_cm3": 3.975, "optical_permittivity_zz": 4.24, "gap_ev": {"r2scan": 4.301, "hse06": 5.434, "dielectric_dependent_pbe0": 6.064, "dielectric_dependent_pbe0_with_vibrations": 5.793}, "cations": {"Sc": {"anions_around": 5.906, "median_bond_angstrom": 2.103}, "Zr": {"anions_around": 6.25, "median_bond_angstrom": 2.105}}, "largest_force_left_ev_angstrom": 0.013, "structure_from_learned_potential": {"lattice_angstrom": [[11.026, 0.0, 0.0], [0.0, 11.026, 0.0], [0.0, 0.0, 11.026]], "sites_fractional": [["O", 0.3628, 0.8344, 0.9853], ["Sc", 0.6016, 0.2647, 0.3435], ["Sc", 0.3003, 0.0034, 0.9742], ["O", 0.9867, 0.2273, 0.8642], ["Sc", 0.4192, 0.8214, 0.4768], ["O", 0.1126, 0.8566, 0.3866], ["O", 0.931, 0.2265, 0.1406], ["Sc", 0.305, 0.7666, 0.1436], ["O", 0.7054, 0.6121, 0.4953], ["O", 0.4847, 0.4686, 0.6644], ["Sc", 0.6456, 0.9879, 0.5119], ["O", 0.2004, 0.4191, 0.6864], ["O", 0.8236, 0.225, 0.6763], ["O", 0.5417, 0.094, 0.633], ["Zr", 0.7856, 0.6096, 0.9209], ["Sc", 0.9128, 0.868, 0.7037], ["O", 0.3805, 0.2307, 0.7373], ["O", 0.4528, 0.2894, 0.4616], ["Sc", 0.2195, 0.2712, 0.8085], ["O", 0.9793, 0.6495, 0.963], ["O", 0.6028, 0.2925, 0.8093], ["Sc", 0.5347, 0.775, 0.9904], ["O", 0.6672, 0.6469, 0.2507], ["Zr", 0.0645, 0.5361, 0.8437], ["O", 0.7633, 0.9307, 0.6427], ["O", 0.122, 0.8116, 0.1281], ["O", 0.9021, 0.729, 0.2763], ["O", 0.3482, 0.7477, 0.3205], ["O", 0.3647, 0.0043, 0.8082], ["O", 0.8909, 0.4382, 0.935], ["Sc", 0.739, 0.8079, 0.1997], ["Sc", 0.1386, 0.7798, 0.5513], ["Sc", 0.569, 0.5225, 0.1651], ["O", 0.9758, 0.0248, 0.3283], ["O", 0.7423, 0.1615, 0.4185], ["O", 0.7594, 0.1758, 0.9553], ["O", 0.4431, 0.2003, 0.2472], ["Sc", 0.9244, 0.8605, 0.4145], ["O", 0.2863, 0.8814, 0.5812], ["Sc", 0.6644, 0.0339, 0.0351], ["Zr", 0.293, 0.5759, 0.3572], ["O", 0.1601, 0.1579, 0.2721], ["O", 0.9474, 0.7369, 0.5614], ["O", 0.0994, 0.0547, 0.0578], ["O", 0.8139, 0.7182, 0.7607], ["Sc", 0.3219, 0.0626, 0.641], ["Sc", 0.4833, 0.0155, 0.2303], ["O", 0.5909, 0.668, 0.8477], ["Zr", 0.3028, 0.2605, 0.3538], ["Sc", 0.5421, 0.4771, 0.8512], ["Sc", 0.4067, 0.2487, 0.0746], ["O", 0.2634, 0.128, 0.4763], ["Sc", 0.517, 0.0988, 0.8185], ["Sc", 0.8278, 0.2929, 0.5111], ["O", 0.6476, 0.1249, 0.2005], ["Sc", 0.0872, 0.0979, 0.4616], ["O", 0.9468, 0.9888, 0.8302], ["O", 0.2085, 0.5962, 0.1797], ["Sc", 0.0247, 0.6563, 0.1453], ["Zr", 0.7923, 0.3128, 0.8307], ["O", 0.0133, 0.2499, 0.5227], ["O", 0.1627, 0.6629, 0.7452], ["O", 0.902, 0.4711, 0.4715], ["O", 0.4773, 0.0909, 0.0109], ["Sc", 0.5496, 0.5177, 0.4922], ["Sc", 0.809, 0.5605, 0.3264], ["O", 0.4001, 0.6304, 0.5221], ["O", 0.1633, 0.134, 0.7047], ["Sc", 0.1235, 0.2428, 0.1069], ["O", 0.6804, 0.4843, 0.0114], ["O", 0.2605, 0.1966, 0.9749], ["Sc", 0.8298, 0.3766, 0.1088], ["Sc", 0.08, 0.4334, 0.5358], ["Zr", 0.3116, 0.563, 0.6834], ["Sc", 0.8166, 0.0849, 0.261], ["Sc", 0.5246, 0.2847, 0.631], ["Sc", 0.3083, 0.4991, 0.039], ["O", 0.3084, 0.9644, 0.1809], ["O", 0.5587, 0.8341, 0.5873], ["O", 0.8263, 0.9775, 0.1067], ["O", 0.1711, 0.6072, 0.5033], ["Sc", 0.6451, 0.8178, 0.7391], ["O", 0.1609, 0.4239, 0.9466], ["O", 0.7325, 0.74, 0.0294], ["Sc", 0.9843, 0.1276, 0.7134], ["O", 0.9227, 0.5044, 0.1899], ["O", 0.4565, 0.4921, 0.3227], ["O", 0.7361, 0.4913, 0.7595], ["O", 0.4663, 0.406, 0.0257], ["Sc", 0.9312, 0.0879, 0.9828], ["O", 0.5793, 0.8899, 0.1368], ["O", 0.0074, 0.9737, 0.5788], ["O", 0.4981, 0.9703, 0.3989], ["O", 0.7005, 0.3972, 0.2521], ["Zr", 0.1264, 0.9675, 0.2207], ["O", 0.7582, 0.9207, 0.3576], ["O", 0.2695, 0.3449, 0.1638], ["Zr", 0.8328, 0.5862, 0.6202], ["O", 0.3625, 0.5407, 0.8565], ["O", 0.9724, 0.4851, 0.6941], ["O", 0.66, 0.3663, 0.5102], ["O", 0.2092, 0.4075, 0.4047], ["O", 0.6107, 0.9354, 0.8759], ["O", 0.4415, 0.6381, 0.0919]]}, "structure_after_r2scan": {"lattice_angstrom": [[11.27, -0.357, 0.349], [-0.357, 10.927, 0.124], [0.349, 0.124, 10.853]], "sites_fractional": [["O", 0.368, 0.8321, 0.9894], ["Sc", 0.6058, 0.2575, 0.3373], ["Sc", 0.3026, 0.9976, 0.9735], ["O", 0.0289, 0.2338, 0.8684], ["Sc", 0.4205, 0.8246, 0.4813], ["O", 0.0925, 0.8519, 0.3692], ["O", 0.935, 0.2217, 0.1423], ["Sc", 0.2965, 0.7701, 0.1532], ["O", 0.7196, 0.6267, 0.5173], ["O", 0.4888, 0.4718, 0.6565], ["Sc", 0.6491, 0.9916, 0.5088], ["O", 0.1934, 0.4131, 0.6954], ["O", 0.8201, 0.2398, 0.6909], ["O", 0.581, 0.1111, 0.631], ["Zr", 0.7928, 0.6048, 0.9288], ["Sc", 0.9168, 0.8805, 0.7023], ["O", 0.3751, 0.2193, 0.7168], ["O", 0.457, 0.2644, 0.457], ["Sc", 0.2182, 0.2609, 0.8081], ["O", 0.9747, 0.6451, 0.9692], ["O", 0.583, 0.2909, 0.819], ["Sc", 0.5302, 0.7734, 0.9943], ["O", 0.6472, 0.635, 0.2977], ["Zr", 0.0626, 0.5152, 0.8562], ["O", 0.7767, 0.9072, 0.6078], ["O", 0.1265, 0.8144, 0.1179], ["O", 0.8869, 0.7259, 0.276], ["O", 0.3309, 0.7569, 0.3345], ["O", 0.3623, 0.9964, 0.8004], ["O", 0.8911, 0.4328, 0.9303], ["Sc", 0.7245, 0.7987, 0.2139], ["Sc", 0.1424, 0.7781, 0.5195], ["Sc", 0.578, 0.5293, 0.1563], ["O", 0.9689, 0.025, 0.3239], ["O", 0.7488, 0.1656, 0.4126], ["O", 0.7714, 0.1893, 0.9681], ["O", 0.4512, 0.2032, 0.2322], ["Sc", 0.9081, 0.8657, 0.4246], ["O", 0.2798, 0.8791, 0.5752], ["Sc", 0.6699, 0.0327, 0.0284], ["Zr", 0.3018, 0.5693, 0.3561], ["O", 0.1627, 0.1617, 0.2649], ["O", 0.9634, 0.7447, 0.5695], ["O", 0.098, 0.0555, 0.0502], ["O", 0.8195, 0.7253, 0.7734], ["Sc", 0.3023, 0.0618, 0.634], ["Sc", 0.4809, 0.017, 0.2247], ["O", 0.5884, 0.6679, 0.8513], ["Zr", 0.3144, 0.2644, 0.347], ["Sc", 0.537, 0.4844, 0.8409], ["Sc", 0.4218, 0.2533, 0.0584], ["O", 0.2508, 0.1272, 0.4681], ["Sc", 0.5177, 0.0839, 0.8061], ["Sc", 0.8199, 0.2973, 0.5162], ["O", 0.6524, 0.122, 0.1984], ["Sc", 0.077, 0.117, 0.446], ["O", 0.9179, 0.0104, 0.8239], ["O", 0.203, 0.5966, 0.19], ["Sc", 0.0229, 0.657, 0.1499], ["Zr", 0.7607, 0.3229, 0.8394], ["O", 0.0032, 0.2563, 0.53], ["O", 0.1754, 0.6464, 0.7697], ["O", 0.9036, 0.4759, 0.4744], ["O", 0.4843, 0.0868, 0.0044], ["Sc", 0.5611, 0.5387, 0.4774], ["Sc", 0.8045, 0.5509, 0.3325], ["O", 0.4074, 0.6307, 0.5158], ["O", 0.1578, 0.1232, 0.708], ["Sc", 0.1348, 0.2512, 0.0973], ["O", 0.6886, 0.4571, 0.0049], ["O", 0.2759, 0.1967, 0.9719], ["Sc", 0.8303, 0.3645, 0.1077], ["Sc", 0.079, 0.4354, 0.5421], ["Zr", 0.3101, 0.5617, 0.6861], ["Sc", 0.8178, 0.0822, 0.2542], ["Sc", 0.5217, 0.2891, 0.6223], ["Sc", 0.3105, 0.502, 0.0469], ["O", 0.3051, 0.9695, 0.1797], ["O", 0.5487, 0.8445, 0.5995], ["O", 0.8201, 0.9719, 0.0988], ["O", 0.1782, 0.6018, 0.5084], ["Sc", 0.6516, 0.8089, 0.7312], ["O", 0.1552, 0.4208, 0.976], ["O", 0.7001, 0.6911, 0.0616], ["Sc", 0.9836, 0.1511, 0.711], ["O", 0.9176, 0.4998, 0.1921], ["O", 0.452, 0.4781, 0.3225], ["O", 0.7353, 0.4997, 0.7643], ["O", 0.4711, 0.4251, 0.0234], ["Sc", 0.9392, 0.0967, 0.9835], ["O", 0.5794, 0.8865, 0.1384], ["O", 0.0042, 0.9924, 0.5719], ["O", 0.5032, 0.9781, 0.3984], ["O", 0.697, 0.3996, 0.2426], ["Zr", 0.1221, 0.9716, 0.2149], ["O", 0.7518, 0.9179, 0.3546], ["O", 0.2837, 0.3463, 0.1612], ["Zr", 0.8471, 0.5935, 0.6259], ["O", 0.3632, 0.5321, 0.8559], ["O", 0.9768, 0.4917, 0.6967], ["O", 0.662, 0.3772, 0.4935], ["O", 0.2134, 0.3998, 0.4108], ["O", 0.6182, 0.9308, 0.8689], ["O", 0.4366, 0.6413, 0.1124]]}, "run_times": ["r²SCAN and HSE06 on the channel's crystal in our DFT code (4 atoms): 11 s on 16 vCPUs (Intel Xeon).", "melt and quench of the insulator on the channel with PET-MAD, 10 runs (281 atoms): 727 to 2,314 s each on 16 vCPUs (AMD EPYC, Intel Xeon).", "r²SCAN relaxation of the stack in our DFT code, 10 runs (371 atoms): 341 to 900 s each on 16 vCPUs (AMD EPYC, Intel Xeon).", "melt, quench and vibrations of the glass with PET-MAD, on its energy's gradient, 6 runs (104 atoms): 3,271 to 3,430 s each on 4 vCPUs (AMD EPYC).", "r²SCAN relaxation of the glass in our DFT code, 6 runs (104 atoms): 71 to 165 s each on 16 vCPUs (AMD EPYC, Intel Xeon).", "levels of the glass in our DFT code, once with HSE06 and twice with dielectric-dependent PBE0, 6 runs (104 atoms): 218 to 514 s each on 16 vCPUs (AMD EPYC, Intel Xeon)."]}